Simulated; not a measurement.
{"material": "amorphous B₀.₉Ti₀.₁O₁.₅₅ on GaP", "family": "amorphous insulators on silicon, germanium and other cubic channels", "design": {"channel": "GaP", "host": "B", "guest": "Ti", "share": 0.1, "nitrogen": 0}, "what": "one cell of amorphous B₀.₉Ti₀.₁O₁.₅₅", "formula": "Ti5B46O79", "method": "Quenched from the melt with the learned potential PET-MAD, which also gave the vibrations, and relaxed with its cell in r²SCAN (our DFT code). The gap with vibrations is from one snapshot, so its difference from the gap at rest is noisy. A gap is at Γ. It passes over one filled level for every 20 anions, and up to as many empty ones that are spread over fewer than ten atoms. The optical permittivity is from r²SCAN in VASP.", "check_against_measurements": {"summary": "This method failed its check, against internal photoemission from one group on 12 channels and photoemission from seven groups on silicon. Between channels, a change in the insulator's conduction edge over the channel's valence edge was 0.68 eV off (root mean square), where 0.5 was allowed and predicting no change gives 0.70. A change of insulator was 0.69 eV off for electrons, against 0.64, and 0.87 for holes, against 0.92. Without silica, both were about twice as far off as predicting no change. Against internal photoemission, the conduction edges of insulators other than silica lay 0.5 eV too low on silicon, on average, and 0.5 eV too high on germanium. Barriers for holes were 0.7 eV too high on average, and Al₂O₃'s and HfO₂'s on silicon 0.9 to 2.3 eV too high. Nine of the alloy channels weren't compared, SiGe among them. The channel's gap, which the barrier for electrons subtracts, is unchecked, as are the density, the permittivity and the bonds.", "properties": {}}, "caveats": ["By our own rule, a cell is partly crystallised if its cations' strongest Bragg peak is over half a perfect crystal's. Glassy ones have 0.15 to 0.4 of it, and some lie between.", "The hybrid's gaps of these glasses can miss those of real films by about 2 eV either way. Silica's is 9.9 eV against a measured 8.9 (Afanas'ev and Stesmans, 2000)."], "quench_ps": 14.7, "partly_crystallised": false, "density_g_cm3": 1.681, "optical_permittivity_zz": 2.164, "gap_ev": {"r2scan": 4.692, "hse06": 6.068, "dielectric_dependent_pbe0": 9.205, "dielectric_dependent_pbe0_with_vibrations": 8.64}, "cations": {"B": {"anions_around": 3.0, "median_bond_angstrom": 1.367}, "Ti": {"anions_around": 4.4, "median_bond_angstrom": 1.816}}, "largest_force_left_ev_angstrom": 0.052, "structure_from_learned_potential": {"lattice_angstrom": [[12.343, 0.0, 0.0], [0.0, 12.343, 0.0], [0.0, 0.0, 12.343]], "sites_fractional": [["B", 0.6174, 0.9968, 0.4643], ["B", 0.3189, 0.4053, 0.0445], ["B", 0.6203, 0.6012, 0.2059], ["O", 0.771, 0.3117, 0.1715], ["O", 0.5671, 0.3487, 0.6705], ["B", 0.1378, 0.1424, 0.9307], ["B", 0.0916, 0.6086, 0.487], ["B", 0.4175, 0.6369, 0.2086], ["O", 0.4762, 0.2518, 0.408], ["O", 0.6623, 0.9976, 0.5646], ["O", 0.1344, 0.5489, 0.5707], ["B", 0.4463, 0.043, 0.8002], ["O", 0.9045, 0.2559, 0.2954], ["O", 0.6307, 0.6131, 0.6137], ["O", 0.1177, 0.5828, 0.3826], ["O", 0.3977, 0.7077, 0.1249], ["O", 0.121, 0.9266, 0.9769], ["B", 0.472, 0.1443, 0.4333], ["B", 0.1797, 0.3194, 0.7283], ["O", 0.0288, 0.6978, 0.5027], ["B", 0.0175, 0.904, 0.2894], ["O", 0.4302, 0.4404, 0.7588], ["O", 0.5958, 0.7144, 0.8911], ["O", 0.1867, 0.4586, 0.252], ["O", 0.2206, 0.4293, 0.9994], ["B", 0.5506, 0.0385, 0.9639], ["O", 0.329, 0.5898, 0.2579], ["O", 0.9576, 0.8221, 0.0097], ["O", 0.2449, 0.0048, 0.1022], ["Ti", 0.7556, 0.6406, 0.6878], ["O", 0.3819, 0.9248, 0.3989], ["O", 0.5296, 0.3033, 0.8546], ["O", 0.069, 0.3976, 0.3898], ["B", 0.3898, 0.3167, 0.3856], ["O", 0.7734, 0.5451, 0.8009], ["O", 0.4538, 0.0419, 0.9119], ["B", 0.9382, 0.1924, 0.6121], ["O", 0.934, 0.1025, 0.6745], ["O", 0.1321, 0.189, 0.3175], ["B", 0.9545, 0.8863, 0.4676], ["B", 0.2146, 0.1109, 0.108], ["O", 0.7454, 0.0468, 0.0721], ["B", 0.2041, 0.9168, 0.0492], ["B", 0.2191, 0.4346, 0.8877], ["O", 0.7196, 0.7031, 0.0377], ["O", 0.6704, 0.957, 0.2196], ["O", 0.046, 0.139, 0.8707], ["B", 0.0839, 0.458, 0.6071], ["B", 0.548, 0.6149, 0.8808], ["B", 0.1264, 0.9616, 0.4377], ["O", 0.892, 0.8241, 0.5352], ["B", 0.3248, 0.0068, 0.4465], ["Ti", 0.9319, 0.063, 0.818], ["B", 0.9302, 0.7212, 0.5481], ["O", 0.3457, 0.4372, 0.1457], ["B", 0.4965, 0.3241, 0.9596], ["O", 0.5571, 0.0037, 0.0688], ["O", 0.6066, 0.5213, 0.8959], ["B", 0.6382, 0.2698, 0.6379], ["O", 0.0426, 0.94, 0.5073], ["O", 0.9737, 0.4559, 0.6019], ["O", 0.9848, 0.1944, 0.5108], ["O", 0.3165, 0.8379, 0.2413], ["Ti", 0.688, 0.3892, 0.0812], ["O", 0.858, 0.765, 0.1646], ["B", 0.2333, 0.2147, 0.2797], ["O", 0.6607, 0.1827, 0.7017], ["B", 0.8979, 0.3781, 0.5866], ["B", 0.5089, 0.3636, 0.764], ["O", 0.5693, 0.3104, 0.0409], ["B", 0.7421, 0.0781, 0.9653], ["B", 0.3996, 0.8791, 0.3003], ["O", 0.4414, 0.6086, 0.8546], ["O", 0.8936, 0.2875, 0.6512], ["O", 0.2558, 0.8192, 0.0599], ["O", 0.73, 0.3123, 0.358], ["O", 0.6433, 0.0721, 0.91], ["O", 0.6432, 0.5075, 0.153], ["O", 0.2207, 0.9972, 0.4801], ["O", 0.5018, 0.8749, 0.2571], ["B", 0.9407, 0.8226, 0.1186], ["O", 0.2971, 0.282, 0.3395], ["O", 0.1628, 0.359, 0.8315], ["O", 0.238, 0.1311, 0.883], ["O", 0.3947, 0.4246, 0.4128], ["O", 0.1435, 0.3708, 0.6391], ["Ti", 0.0217, 0.2586, 0.3823], ["B", 0.0207, 0.8904, 0.9478], ["O", 0.9329, 0.8849, 0.3584], ["O", 0.5834, 0.4818, 0.4674], ["B", 0.5635, 0.5625, 0.5461], ["B", 0.8025, 0.2941, 0.2761], ["B", 0.3241, 0.7896, 0.141], ["O", 0.3914, 0.3549, 0.9756], ["O", 0.7294, 0.849, 0.9128], ["O", 0.7567, 0.7758, 0.7383], ["B", 0.7626, 0.7171, 0.1402], ["B", 0.7571, 0.8626, 0.8056], ["O", 0.7003, 0.6773, 0.2231], ["O", 0.366, 0.0954, 0.7466], ["O", 0.5184, 0.6166, 0.2461], ["O", 0.1134, 0.9455, 0.3278], ["O", 0.8701, 0.6451, 0.6], ["O", 0.6302, 0.9095, 0.3987], ["O", 0.7625, 0.4337, 0.9595], ["O", 0.1383, 0.1556, 0.0411], ["O", 0.6807, 0.2739, 0.537], ["B", 0.1261, 0.4801, 0.3422], ["B", 0.2771, 0.1511, 0.7827], ["O", 0.8306, 0.1143, 0.9145], ["O", 0.5645, 0.0865, 0.4249], ["B", 0.4691, 0.485, 0.4641], ["O", 0.2678, 0.1736, 0.1837], ["O", 0.8282, 0.3935, 0.5016], ["B", 0.2848, 0.4965, 0.2196], ["O", 0.5237, 0.9914, 0.7401], ["B", 0.7179, 0.5009, 0.8852], ["B", 0.3833, 0.5211, 0.8179], ["B", 0.6826, 0.7541, 0.948], ["B", 0.5988, 0.9135, 0.2922], ["O", 0.9778, 0.9266, 0.8528], ["O", 0.3742, 0.1034, 0.4665], ["O", 0.4506, 0.5708, 0.5363], ["O", 0.235, 0.2254, 0.7123], ["O", 0.0116, 0.8805, 0.1818], ["B", 0.656, 0.0023, 0.1206], ["O", 0.7767, 0.9642, 0.7651], ["B", 0.7434, 0.3287, 0.4665], ["O", 0.2748, 0.5174, 0.838], ["Ti", 0.6579, 0.038, 0.7042]]}, "structure_after_r2scan": {"lattice_angstrom": [[12.126, -0.393, -0.348], [-0.393, 13.41, -0.125], [-0.348, -0.125, 12.173]], "sites_fractional": [["B", 0.6204, 0.0247, 0.4343], ["B", 0.3197, 0.4118, 0.055], ["B", 0.6053, 0.6346, 0.2119], ["O", 0.7825, 0.3715, 0.2014], ["O", 0.5596, 0.3386, 0.6812], ["B", 0.1458, 0.1311, 0.9356], ["B", 0.1053, 0.5824, 0.5086], ["B", 0.3955, 0.6414, 0.2172], ["O", 0.4858, 0.2522, 0.3652], ["O", 0.6456, 0.0337, 0.5439], ["O", 0.1412, 0.5263, 0.5947], ["B", 0.4225, 0.0325, 0.7719], ["O", 0.8939, 0.2633, 0.3012], ["O", 0.6628, 0.5971, 0.6126], ["O", 0.1233, 0.5533, 0.4032], ["O", 0.3655, 0.7069, 0.1371], ["O", 0.1149, 0.9244, 0.9741], ["B", 0.4908, 0.1561, 0.3988], ["B", 0.1781, 0.3013, 0.7339], ["O", 0.0583, 0.6712, 0.5213], ["B", 0.03, 0.8981, 0.295], ["O", 0.4259, 0.4278, 0.7598], ["O", 0.582, 0.7133, 0.8613], ["O", 0.1874, 0.4417, 0.27], ["O", 0.2197, 0.427, 0.0036], ["B", 0.5367, 0.0223, 0.9372], ["O", 0.3125, 0.5849, 0.2632], ["O", 0.9366, 0.8424, 0.0064], ["O", 0.2501, 0.993, 0.1083], ["Ti", 0.7775, 0.6531, 0.7009], ["O", 0.3994, 0.9505, 0.387], ["O", 0.5354, 0.3245, 0.8741], ["O", 0.0747, 0.3798, 0.4079], ["B", 0.3964, 0.3085, 0.3713], ["O", 0.7802, 0.5873, 0.8305], ["O", 0.4357, 0.0185, 0.884], ["B", 0.9441, 0.1825, 0.6078], ["O", 0.9357, 0.0965, 0.6653], ["O", 0.1193, 0.1881, 0.3041], ["B", 0.9962, 0.8562, 0.4788], ["B", 0.224, 0.0902, 0.1201], ["O", 0.7432, 0.041, 0.0457], ["B", 0.1991, 0.9126, 0.0515], ["B", 0.2186, 0.4173, 0.8903], ["O", 0.6904, 0.7367, 0.0279], ["O", 0.6746, 0.953, 0.1929], ["O", 0.0461, 0.1322, 0.8784], ["B", 0.0897, 0.4399, 0.6271], ["B", 0.54, 0.6164, 0.8639], ["B", 0.1525, 0.9615, 0.4428], ["O", 0.94, 0.7983, 0.5507], ["B", 0.3491, 0.0248, 0.4393], ["Ti", 0.93, 0.0631, 0.8103], ["B", 0.9693, 0.7039, 0.5722], ["O", 0.3435, 0.4388, 0.1615], ["B", 0.5025, 0.3523, 0.9763], ["O", 0.5507, 0.9905, 0.0424], ["O", 0.6046, 0.5416, 0.9001], ["B", 0.6211, 0.2625, 0.6466], ["O", 0.0857, 0.9166, 0.5169], ["O", 0.9772, 0.4362, 0.6306], ["O", 0.9887, 0.187, 0.507], ["O", 0.3112, 0.8376, 0.2521], ["Ti", 0.6955, 0.4398, 0.11], ["O", 0.8398, 0.7912, 0.1617], ["B", 0.2288, 0.2021, 0.2849], ["O", 0.6373, 0.1805, 0.7075], ["B", 0.9006, 0.3594, 0.6058], ["B", 0.5069, 0.3628, 0.7738], ["O", 0.5785, 0.3577, 0.0626], ["B", 0.7324, 0.0718, 0.9394], ["B", 0.4021, 0.8918, 0.2953], ["O", 0.4322, 0.5949, 0.832], ["O", 0.9067, 0.2678, 0.6537], ["O", 0.2398, 0.8203, 0.0656], ["O", 0.7241, 0.3082, 0.3704], ["O", 0.6277, 0.0614, 0.8842], ["O", 0.6464, 0.5491, 0.174], ["O", 0.2476, 0.0116, 0.4802], ["O", 0.4987, 0.8865, 0.2422], ["B", 0.9278, 0.84, 0.1172], ["O", 0.2908, 0.2746, 0.3445], ["O", 0.1711, 0.3323, 0.8418], ["O", 0.2409, 0.1247, 0.8812], ["O", 0.4092, 0.4064, 0.4094], ["O", 0.1492, 0.359, 0.649], ["Ti", 0.0209, 0.2521, 0.3816], ["B", 0.0066, 0.9003, 0.9449], ["O", 0.9643, 0.8511, 0.3685], ["O", 0.6049, 0.4668, 0.4687], ["B", 0.5895, 0.5441, 0.546], ["B", 0.8002, 0.3151, 0.2924], ["B", 0.3064, 0.7889, 0.1506], ["O", 0.3943, 0.3714, 0.9874], ["O", 0.7019, 0.8571, 0.8866], ["O", 0.7615, 0.7835, 0.7243], ["B", 0.7365, 0.7521, 0.1329], ["B", 0.738, 0.8675, 0.7812], ["O", 0.6706, 0.7216, 0.2155], ["O", 0.3406, 0.0857, 0.7269], ["O", 0.5019, 0.6295, 0.2509], ["O", 0.1226, 0.9557, 0.332], ["O", 0.908, 0.645, 0.6391], ["O", 0.6401, 0.9394, 0.3791], ["O", 0.7657, 0.4856, 0.9891], ["O", 0.1543, 0.1357, 0.0479], ["O", 0.6591, 0.2674, 0.5434], ["B", 0.1301, 0.4591, 0.3614], ["B", 0.2638, 0.1405, 0.7746], ["O", 0.8174, 0.1109, 0.8857], ["O", 0.5786, 0.1028, 0.3759], ["B", 0.4885, 0.4654, 0.4631], ["O", 0.2742, 0.1433, 0.209], ["O", 0.8186, 0.3785, 0.5303], ["B", 0.2794, 0.4896, 0.2328], ["O", 0.4973, 0.9948, 0.7049], ["B", 0.7196, 0.5392, 0.9069], ["B", 0.3765, 0.5042, 0.8087], ["B", 0.6604, 0.7683, 0.9261], ["B", 0.6026, 0.9254, 0.2715], ["O", 0.9613, 0.9372, 0.8497], ["O", 0.4034, 0.1165, 0.4552], ["O", 0.474, 0.5461, 0.5346], ["O", 0.2177, 0.2109, 0.71], ["O", 0.0099, 0.8886, 0.1838], ["B", 0.655, 0.9944, 0.0939], ["O", 0.748, 0.9602, 0.7375], ["B", 0.731, 0.3197, 0.4818], ["O", 0.2681, 0.4929, 0.8328], ["Ti", 0.637, 0.0453, 0.6897]]}, "run_times": ["r²SCAN and HSE06 on the channel's crystal in our DFT code (8 atoms): 15 s on 16 vCPUs (AMD EPYC).", "melt, quench and vibrations of the glass with PET-MAD, 6 runs (130 atoms): 2,050 to 2,421 s each on 4 vCPUs (Intel Xeon).", "r²SCAN relaxation of the glass in our DFT code, 6 runs (130 atoms): 234 to 874 s each on 16 vCPUs (AMD EPYC).", "levels of the glass in our DFT code, once with HSE06 and twice with dielectric-dependent PBE0, 6 runs (130 atoms): 256 to 439 s each on 16 vCPUs (AMD EPYC).", "melt and quench of the insulator on the channel with PET-MAD, 10 runs (248 atoms): 749 to 1,585 s each on 16 vCPUs (AMD EPYC, Intel Xeon).", "r²SCAN relaxation of the stack in our DFT code, 10 runs (248 atoms): 198 to 351 s each on 16 vCPUs (AMD EPYC, Intel Xeon)."]}